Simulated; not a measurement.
{"formula": "MnGaAm3S7", "space_group": "P6_3", "property": "plasma frequency and Fermi velocity", "method": {"name": "r²SCAN", "program": "The DFT code and BoltzTraP2 26.3.1", "known_error": "In our tests on 28 metals, its plasma frequencies missed the measured ones by 13% in the median and were mostly too high, most of all in the magnets Fe and FeSn, at 1.7 and 2.6 times the measured."}, "notes": ["BoltzTraP2 interpolated the bands from 599 irreducible k-points. The sums over the Fermi surface are at 300 K, without spin–orbit coupling. The plasma frequency is Drude's, unscreened. All electrons are taken to have one mean free path λ, which isn't calculated. Correlations that make electrons heavier are left out.", "In reality an actinide's 5f bands are much changed by spin–orbit coupling and by correlation, which are left out, so these figures are only a rough guide wherever those bands reach the Fermi level.", "These are the figures of the magnetic order that is given, and can change much with that order.", "The remaining notes are on the crystal's structure and ground state.", "Nearly all the compounds of Am from which the hull is built are copies of like elements' compounds, so a missing competing phase is likelier than usual.", "A partly filled 5f shell has several states in r²SCAN, and a calculation can end in one that is up to 0.1 eV per atom above the lowest, with another gap and another ranking of the magnetic orders. In our tests against measurement, r²SCAN bound trivalent americium too weakly, by about 0.8 eV for each Am atom, and tetravalent by 0.4. So it can make americium divalent where it really isn't.", "The ground state's moments on americium are the spins alone, without the orbital moments that spin–orbit coupling brings. In trivalent americium, the usual kind, the orbital moment cancels the spin, so americium may really have no moment.", "r²SCAN puts the filled 5f levels of americium too high and the empty ones too low, which can close a gap, and then makes its magnetic order unreliable.", "Without a U, r²SCAN can turn an insulating sulfide or selenide with moments into a metal, as r²SCAN did GaV₄S₈ in our tests, though most such metals had no gap in HSE06 either.", "r²SCAN can give a metal moments that are too large, or that the real one lacks, and can choose the wrong order."], "caution": "The crystal's structure or ground state is in some doubt; see the notes after the results.", "values": {"plasma_frequency_eV": 0.34, "rms_fermi_velocity_1e5_m_per_s": 0.51, "resistivity_times_mean_free_path_1e-16_ohm_m2": 249, "lowest_plasma_frequency_eV": 0.32, "highest_plasma_frequency_eV": 0.37, "resistivity_times_mean_free_path_along_best_axis_1e-16_ohm_m2": 210, "resistivity_times_mean_free_path_along_worst_axis_1e-16_ohm_m2": 274, "spin_polarisation_of_current_percent": 100}, "structure": {"cell": {"a": 9.897, "c": 6.204}, "sites": [["Mn", "2a", 0, 0, 0], ["Ga", "2b", "1/3", "2/3", 0.1061], ["Am", "6c", 0.1438, 0.3794, 0.6797], ["S", "2b", "1/3", "2/3", 0.4696], ["S", "6c", 0.0947, 0.2312, 0.2632], ["S", "6c", 0.0942, 0.5766, 0.9555]], "relaxed_in": "r²SCAN", "starting_structure": "a guess, made by putting other elements into another crystal's structure, with its cell estimated from like compounds, by learned potentials and a fit to DFT's volumes"}, "ground_state": {"method": "r²SCAN", "program": "dft", "energy_above_hull_meV_per_atom": 14, "magnetic_order": "ferrimagnetic"}, "notes_on_the_results": {"notes": ["The plasma frequency is 0.32 eV in the ab plane and 0.37 along c, with a root mean square of 0.34.", "The resistivity times λ is 274 × 10⁻¹⁶ Ω m² in the ab plane and 210 along c, with a harmonic mean of 249.", "The mean plasma frequency is 0.34 eV for the majority spin and 0.01 eV for the minority spin, which add in squares. In these sums the two spins have 0.37 and 0.00 states per eV and atom. With one relaxation time, the current's spin polarisation is 100%, in favour of the majority spin.", "The remaining notes are on the crystal's structure and ground state.", "In its magnetic order, a distortion shifts atoms by up to 0.05 Å, which is averaged out in the structure that is given.", "Spin–orbit coupling takes the ground state's density of states at the Fermi level from 0.47 to 0.77 per eV per atom. So large a change may come from a sharp peak, and is then unreliable."]}, "run_times": {"this_property": ["r²SCAN single point with band energies, 12 runs (24 atoms, 200 k-points, spin-polarised): from 3.0 min (bands at 34 k-points) to 18 min (bands at 200 k-points) on 16 vCPUs, summing to 2.0 h.", "BoltzTraP2, band interpolation and Boltzmann transport, 4 runs (24 atoms): from 5 s (19 bands, 94 irreducible k-points) to 7 s (19 bands, 599 irreducible k-points) on 4 vCPUs (AMD EPYC), summing to 24 s.", "Together these used 33 vCPU-hours."]}}